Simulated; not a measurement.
{"formula": "CaB4O7", "space_group": "Pmn2_1", "property": "point defect", "of": {"defect": "Dy on Ca's site"}, "method": {"name": "r²SCAN supercell at one k-point, searched from several starting structures in PBEsol, corrected for its size, and set against HSE06's band edges, with the 4f electrons of Dy held in the core, as many as Dy³⁺ has", "program": "VASP 6.6.1, with our DFT code for the band edges and the permittivity, our DFT code for the search for higher spins, and pydefect 0.10.1 for the correction", "known_error": "This sort of defect wasn't checked systematically, but donors' levels deeper than 0.1 eV were 0.4 eV from measured ones on average, and anion vacancies' 0.6 eV; any level at which the 4f shell of Dy gains or loses an electron is missing, and so is any charge that needs one; formation energies were 0.5 eV off for Schottky and Frenkel pairs, nearly all in halides, and a like calculation of neutral oxygen vacancies was 0.8 eV off."}, "notes": ["Charges from +1 to −3 were calculated, in a supercell of 120 atoms whose images lie 9.5 Å apart. There, at one mean-value k-point, away from Γ, VASP relaxed 19 defect structures with PBEsol, and then, with r²SCAN, the best at each charge that the defect held. A relaxation stops, often at its first step in the second functional, once it is predicted to gain under 4 meV more in the first or 8 meV in the second, and that gain is counted. One that runs out of steps may have up to 50 meV left. The size correction (after Kumagai and Oba) uses a static permittivity of 9.9 to 13.5 by axis.", "The 4f electrons of Dy are held in the core, so any band edge, level or trapping that they would bring is left out.", "This Dy has its usual valence at a charge of +1, so at −1 and −2 the last electrons may be trapped on the host's atoms beside it. Only the nearest neighbours are listed, so longer bonds may be left out. HSE06 often makes so wide a gap too narrow, by a few tenths of an eV or, in the widest, by over 2 eV, so levels may lie further from one edge or both than is given, and one just inside the true gap may be missed. The edges' error also passes into the formation energies of charged states, and of those with a shallow or localised carrier.", "The remaining notes are on the crystal's structure and ground state.", "A real form can lie above another if it is made at high pressure or temperature. DFT can also misrank two forms, as r²SCAN puts rutile above anatase, and hcp Co above bcc.", "The gap in r²SCAN is typically 20 to 30% too narrow, by our tests."], "caution": "Some of these results are doubtful; see the notes after them.", "structure": {"cell": {"a": 10.583, "b": 4.367, "c": 4.192}, "sites": [["Ca", "2a", 0, 0.1955, 0], ["B", "4b", 0.1206, 0.6731, 0.4933], ["B", "4b", 0.2493, 0.8218, 0.0164], ["O", "2a", 0, 0.7831, 0.6033], ["O", "4b", 0.1336, 0.7229, 0.1529], ["O", "4b", 0.1378, 0.3522, 0.5704], ["O", "4b", 0.2251, 0.8629, 0.6571]], "relaxed_in": "r²SCAN", "starting_structure": "a calculated one from the Materials Project"}, "values": {"host_band_gap_eV": 8.59, "stable_charges": [1, -1, -2], "further_charges_may_be_stable": true, "transition_levels": [{"charges": "+1/-1", "above_valence_band_eV": 6.13, "below_conduction_band_eV": 2.46}, {"charges": "-1/-2", "above_valence_band_eV": 7.67, "below_conduction_band_eV": 0.92}], "formation_energy_with_fermi_level_at_valence_band_top_eV": {"+1": -3.42, "0": 3.49, "-1": 8.84, "-2": 16.51}, "formation_energy_with_fermi_level_in_mid_gap_eV": 0.88, "growth_for_these_energies": {"favours_the_defect": "most", "chemical_potentials_from_elements_at_0_K_eV": {"Dy": -4.52, "Ca": -3.68}, "in_equilibrium_with": ["solid Ca₂B₆O₁₁ from the Materials Project", "solid CaB₆O₁₀ from the Materials Project", "solid B₆O from the Materials Project", "solid DyB₃O₆ from the Materials Project"]}, "unpaired_electrons_outside_4f_shells": {"+1": 0, "-1": 0, "-2": 1}, "capture_of_a_carrier": {"charge_before": -2, "captures": "hole", "zero_phonon_line_eV": 7.67, "relaxation_energy_eV": 0.92, "mean_phonon_energy_meV": 104, "huang_rhys_factor": null, "classical_barrier_to_nonradiative_capture_eV": null, "emission_peak_if_radiative_eV": 6.75, "emission_width_at_300_K_eV": 0.74}}, "ground_state": {"method": "r²SCAN", "program": "our DFT code", "energy_above_hull_meV_per_atom": 6, "magnetic_order": "none"}, "notes_on_the_results": {"notes": ["Aligned by the mean electrostatic potential, HSE06's valence-band top lies 0.89 eV below r²SCAN's, and its conduction-band bottom 0.56 eV above r²SCAN's, whose gap is 7.13 eV with the supercell's settings. Unless it is said below, a deep level stays put while those edges move, so its depth changes by that edge's shift.", "The level (+1/−1) takes more than one electron at once (negative U), and there the charge 0 lies 0.78 eV higher.", "At a charge of +1, it has 9 O at 2.33 to 2.87 Å, where Ca had 9 O at 2.42 to 2.88 Å. At a charge of −1, it has 7 O at 2.30 to 2.63 Å and 2 B at 2.57 Å, where Ca had 9 O at 2.42 to 2.88 Å (of which 2 O are now 3.11 Å away), and 2 B atoms have moved 0.7 Å towards the defect's site. At a charge of −2, with one unpaired electron and 87% of the atoms' spin on one Dy, it has 9 O at 2.40 to 3.06 Å and 2 B at 2.60 Å, where Ca had 9 O at 2.42 to 2.88 Å, and 2 B atoms have moved 0.7 Å towards the defect's site.", "These energies put the crystal 2 meV per atom above its competing phases of other formulas, which is within the functional's error, so it is taken as level with them, which narrows the chemical potentials' range or fixes them.", "Where a closed shell's last filled and first empty orbitals lay close in energy and were at least partly localised, our DFT code relaxed it in r²SCAN both without spin and as a triplet. For the charge of −3, where they lay 0.16 eV apart, the triplet puts an electron into the conduction band, and so isn't counted as a state of the defect; its total energy is 0.28 eV lower than the closed shell's. With the true, wider gap the defect might hold such a triplet, so the spin at −3 is unsure in r²SCAN. No state with opposed spins and no net moment was sought.", "For the charge of −3 the higher spin is passed over only for how its spread carriers are counted. With the true, wider gap the defect might hold them otherwise than in r²SCAN, and that spin might then be the lower. So the energy at a charge of −3 turns on that, and isn't settled.", "At a charge of −2 the defect can capture a hole from the valence-band top, which frees 7.67 eV. The atoms then move, by 2.7 amu^½ Å in mass-weighted distance, and give 0.92 eV to phonons, so the emission peaks at 6.75 eV. Of that relaxation, 0.49 eV is the correction for the cell's size, mostly for the ions' polarisation beyond it. The motion and its forces are only those within the cell. By the forces that set off that motion, the phonons' mean energy is 104 meV. That makes the band 0.73 eV wide at half its height in the cold, and 0.74 eV at 300 K. The classical barrier to capture and the Huang–Rhys factor are too sensitive to the small forces that were left on the initial structure to be given. Any error in HSE06's gap passes into these energies. Stiff modes rule the phonons' mean energy, and far softer ones the atoms' motion, so a Huang–Rhys factor made from that energy couldn't be trusted. This isn't the light of a transition within Dy's own d or f shells, which wasn't calculated. The hole is taken from its band's edge, though by this method it first traps itself in this crystal, by 1.11 eV, which would lower the zero-phonon line by as much. In our tests in GaN, this method's emission peaks were 0.15 to 0.9 eV too low.", "These numbers aren't settled, and are only for information. With the Fermi level at the valence-band top, the formation energy came out at 25.51 eV at a charge of −3.", "O₂ is taken as no richer than at 1000 K and 1 bar, and all else is at 0 K. With the Fermi level less than 3.42 eV above the valence-band top, or less than 0.34 eV below the conduction-band bottom, its energy is below zero, so it would form until it had pushed the Fermi level back.", "The remaining notes are on the crystal's structure and ground state.", "The crystal lies 6 meV per atom above another structure of this formula, one from the Materials Project in space group P2_1/c."]}, "run_times": {"this_property": ["Our DFT code, r²SCAN single point (24 atoms, 60 k-points): 12 s on 4 vCPUs (AMD EPYC).", "Our DFT code, HSE06 single point with band energies (24 atoms, 36 k-points, bands at 2 k-points): 41 s on 16 vCPUs (AMD EPYC).", "Our DFT code, r²SCAN single point with band energies (24 atoms, 147 k-points, bands at 4 k-points): 20 s on 4 vCPUs (AMD EPYC).", "Our DFT code, r²SCAN DFPT Γ-point phonons, permittivity and Born charges with their ground state (24 atoms, 60 k-points, further k-points of its own for the field's response): 46 s on 16 vCPUs (AMD EPYC).", "pydefect, finite-size charge corrections, 23 runs: 2 to 4 s each on 4 vCPUs (AMD EPYC), summing to 58 s.", "Our DFT code, r²SCAN relaxation of a supercell's atoms, to compare its spins, 2 runs (120 atoms, 1 k-point): 2.1 min (2 steps) and 9.1 min (spin-polarised, 3 steps) on 4 vCPUs (Intel Xeon).", "Its runs, timed or not, include those on the perfect crystal, and any on an element, but not those behind its hull of competing phases."]}}